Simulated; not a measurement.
{"formula": "C15H12O2", "space_group": "P2_1", "property": "relaxed structure and formation energy", "method": {"name": "r²SCAN+rVV10", "program": "dft", "known_error": "On molecular and organic crystals with hydrogen in our tests, none with a Hubbard U, it put 14 formation energies 0.1 eV per atom below their measured enthalpies, and made volumes 5% too small, on average. Its competing phases and elements may have used any of our builds. Put on one zero, their energies agreed within 0.13 meV per atom in nine of ten, but about one magnetic run in fifty ended in another state."}, "notes": ["The hull is built from a list of measured and predicted phases of these elements, in the same method. Most of those were relaxed by a learned potential and then loosely by DFT, which in a few left the potential's cell as it was.", "The formation energy leaves out zero-point energy, which matters with so much hydrogen.", "The cohesive energy is relative to free atoms, and not to free molecules.", "An organic compound can lie far above the hull and still keep, since its bonds change only over high barriers.", "The groups are judged by their atoms' distances, and leave out bonds to metals.", "A label such as C1 counts that element's sites, in the structure's order.", "The formation energy is relative to graphite, H₂ molecules and O₂ molecules.", "Our list of phases has no other structure of this formula, so none was compared.", "In a crystal of molecules, the gap in r²SCAN+rVV10 was typically 35 to 45% narrower than by G₀W₀ in our tests."], "values": {"formation_energy_eV_per_atom": -0.132, "energy_above_hull_meV_per_atom": 177, "cohesive_energy_eV_per_atom": 5.28, "band_gap_eV": 4.1, "gap_is_direct": true, "least_direct_gap_eV": 4.1, "density_g_per_cm3": 1.41, "volume_Å3_per_atom": 9.12, "magnetic_order": "none", "covalent_groups_of_non_metals_per_formula_unit": {"C15H12O2": 1}, "dimensions_of_bonding": 0, "is_polar": true, "nearest_neighbours_Å": {"C–H": 1.08, "C–O": 1.21, "C–C": 1.39}, "neighbours": {"C1, C4, C5, C6, C9, C11, C12, C13 and C15": "1 H at 1.08 to 1.09 Å and 2 C at 1.39 to 1.40 Å (C–C–C 119 to 121°)", "C2": "1 H at 1.09 Å and 3 C (1 at 1.50, 1 at 1.52 and 1 at 1.54 Å)", "C3 and C8": "3 C at 1.39 to 1.52 Å", "C7": "2 H at 1.09 and 1.10 Å (107° apart) and 2 C at 1.50 and 1.54 Å (C–C–C 113°)", "C10": "2 C at 1.39 Å and 1 O at 1.39 Å", "C14": "2 O at 1.21 and 1.37 Å and 1 C at 1.50 Å", "H1, H2, H3, H4, H5, H6, H7, H8, H9, H10, H11 and H12": "1 C at 1.08 to 1.10 Å", "O1": "2 C at 1.37 and 1.39 Å (121° apart)", "O2": "1 C at 1.21 Å"}, "lowest_mixture_of_other_formulas": [{"formula": "C", "share_of_atoms": 0.448}, {"formula": "CH4", "space_group": "I-43m", "share_of_atoms": 0.345, "formation_energy_eV_per_atom": -0.258, "structure_is_from": "the Materials Project"}, {"formula": "H2O", "space_group": "R-3", "share_of_atoms": 0.207, "formation_energy_eV_per_atom": -1.067, "structure_is_from": "the Materials Project"}], "energy_above_that_mixture_meV_per_atom": 177}, "structure": {"cell": {"a": 5.493, "b": 7.577, "c": 12.745, "beta": 93.88}, "sites": [["C", "2a", 0.0094, 0, 0.4621], ["C", "2a", 0.0156, 0.9548, 0.268], ["C", "2a", 0.0514, 0.8032, 0.1947], ["C", "2a", 0.0741, 0.0268, 0.8884], ["C", "2a", 0.1119, 0.163, 0.8184], ["C", "2a", 0.1085, 0.9861, 0.5649], ["C", "2a", 0.1132, 0.1221, 0.2171], ["C", "2a", 0.1295, 0.929, 0.3788], ["C", "2a", 0.1318, 0.5288, 0.0535], ["C", "2a", 0.2511, 0.8039, 0.1332], ["C", "2a", 0.2951, 0.6687, 0.0636], ["C", "2a", 0.3319, 0.9025, 0.5862], ["C", "2a", 0.3514, 0.8424, 0.4009], ["C", "2a", 0.3655, 0.1, 0.1818], ["C", "2a", 0.4522, 0.8298, 0.5038], ["H", "2a", -0.0053, 0.1528, 0.1468], ["H", "2a", 0.0093, 0.0405, 0.6281], ["H", "2a", 0.1119, 0.2363, 0.2691], ["H", "2a", 0.1643, 0.566, 0.5537], ["H", "2a", 0.18, 0.4746, 0.7261], ["H", "2a", 0.1653, 0.4225, -0.0007], ["H", "2a", 0.2051, 0.92, 0.8969], ["H", "2a", 0.2726, 0.1619, 0.7734], ["H", "2a", 0.4089, 0.8896, 0.6665], ["H", "2a", 0.3762, 0.2608, 0.4806], ["H", "2a", 0.445, 0.7811, 0.3379], ["H", "2a", 0.4535, 0.6752, 0.0177], ["O", "2a", 0.4214, 0.9403, 0.1397], ["O", "2a", 0.4778, 0.7117, 0.8152]], "relaxed_in": "r²SCAN+rVV10", "before_relaxation": {"source": "a measured one from the Crystallography Open Database", "space_group": "P2_1", "cell": {"a": 5.717, "b": 7.812, "c": 12.901, "beta": 93.75}, "sites": [["C", "2a", 0.0192, 0, 0.4592], ["C", "2a", 0.0253, 0.9597, 0.2679], ["C", "2a", 0.0577, 0.8131, 0.1953], ["C", "2a", 0.0595, 0.0441, 0.8845], ["C", "2a", 0.097, 0.1772, 0.8169], ["C", "2a", 0.1119, 0.984, 0.5594], ["C", "2a", 0.1219, 0.1216, 0.2179], ["C", "2a", 0.1318, 0.9341, 0.377], ["C", "2a", 0.1359, 0.548, 0.0577], ["C", "2a", 0.2498, 0.8131, 0.1345], ["C", "2a", 0.2914, 0.6816, 0.0667], ["C", "2a", 0.3208, 0.901, 0.5795], ["C", "2a", 0.343, 0.8487, 0.3995], ["C", "2a", 0.3656, 0.1002, 0.1837], ["C", "2a", 0.4387, 0.832, 0.5], ["H", "2a", 0.0186, 0.153, 0.1583], ["H", "2a", 0.0328, 0.0295, 0.6138], ["H", "2a", 0.121, 0.2149, 0.2675], ["H", "2a", 0.1229, 0.5566, 0.5534], ["H", "2a", 0.1437, 0.4761, 0.7276], ["H", "2a", 0.1621, 0.4588, 0.0121], ["H", "2a", 0.1643, 0.9531, 0.8911], ["H", "2a", 0.2294, 0.1753, 0.7787], ["H", "2a", 0.3835, 0.8913, 0.6476], ["H", "2a", 0.4198, 0.2751, 0.4863], ["H", "2a", 0.4216, 0.8016, 0.3454], ["H", "2a", 0.4228, 0.6835, 0.0278], ["O", "2a", 0.4172, 0.9449, 0.1412], ["O", "2a", 0.4813, 0.7051, 0.8121]]}}, "measured": ["Measured at an unlisted temperature: a = 5.717 Å, b = 7.812 Å, c = 12.901 Å and β = 93.75° (Wang et al., Organic letters, 2014; COD 1513554). The relaxed volume is 8.0% smaller. In the measured cell, the relaxed fractional coordinates put every atom but H within 0.14 Å of its measured place, and every H within 0.33 Å. A measured place of H is often rough, above all where it was found with X-rays, which hardly see H and put it too near the atom that it is bonded to."], "notes_on_the_results": {"notes": ["DFT reaches this structure both by itself and after a learned potential has taken the relaxation's first steps. No distortion of lower symmetry was looked for, except any that an order of spins or orbitals brings, so the crystal may be unstable against one.", "Its volume ends 8% smaller than in the measured structure from which it began. The calculation leaves out thermal and zero-point expansion.", "The strongest bonds, judged by their lengths, form separate C₁₅H₁₂O₂ groups, and the shortest contact between those is H–O at 2.34 Å. Between atoms other than H it is C–O at 3.31 Å.", "No moments survive from a start with parallel spins.", "The band gap is direct, at the zone-boundary point k = (0, 0, 0.5). The valence bands are as high at the zone-boundary point k = (0.5, 0, −0.5), to within 0.01 eV. Here k is in the reciprocal axes of the conventional cell."]}, "run_times": {"relaxation_and_ground_state": ["The learned potential PET-MAD, first guess at the structure, which DFT may not use (58 atoms): 41 s on 4 vCPUs (AMD EPYC).", "r²SCAN+rVV10 single point, 2 runs (58 atoms, 16 k-points, spin-polarised): 14 to 15 s each on 16 vCPUs (AMD EPYC).", "r²SCAN+rVV10 relaxation, 3 runs (58 atoms): from 18 s (12 k-points, 12 steps) to 36 s (16 k-points, 13 steps) on 16 vCPUs (AMD EPYC), summing to 72 s.", "r²SCAN+rVV10 single point with band energies, 2 runs (58 atoms, 24 k-points): 22 s (bands at 22 k-points) and 28 s (bands at 56 k-points) on 16 vCPUs (AMD EPYC).", "Together these used 43 vCPU-minutes."]}}